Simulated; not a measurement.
{"material": "amorphous Hf₈₁La₁₉ oxide", "family": "amorphous high-κ oxides", "design": {"base": "Hf", "second": "La", "second_percent": 19, "third": null, "third_percent": 0, "fourth": null, "fourth_percent": 0, "nitrogen": 0}, "nominal_atomic_percent": {"Hf": 27.88, "La": 6.54, "O": 65.58}, "method": "One cell of this glass, which learned potentials quenched from the melt and DFT then relaxed. One cell's values scatter about the glass's. Springs kept the hot anions from pairing. So fast a quench leaves more disorder than a real glass has, and the composition may really crystallise or unmix. VASP then calculated the cells in r²SCAN+rVV10 at one k-point, without spin. A cell counts as relaxed if no force is over 0.15 eV/Å. A learned potential proposes how the ions follow a strain or a field, and directions in which it slides are pinned. That can leave one cell's modulus a fifth too high. The moduli are Voigt's averages, an upper bound. Neighbours are counted within 1.32 times the cation's usual distance to its three nearest anions, and their means are over the cations. The mean bond length averages each kind of bond's median. The formation energy is from the elements' crystals and molecules, whose runs had their own cutoff and k-meshes, with no correction. The electrons' responses are plain r²SCAN's. The spectrum is of independent electrons on a finer mesh, with the empty bands raised by HSE06's shift. Tauc's line is fitted where α is 30,000 to 200,000 per cm, and no gap is given where it ends well below the cells' lowest transitions. The index is at 633 nm, from ε∞ in a finite field, with that spectrum's dispersion.", "check_against_measurements": {"summary": "Against measurements on dense films and bulk glasses of oxides and oxynitrides, this method's mean error, and its root-mean-square error in a change, were: density 1% low and 5% (45 cases); Young's modulus 18% low and 21% (29 cases); index 1% high and 3% (34 cases); dielectric constant κ 3% low and 37% (76 cases); Tauc gap 13% low and 23% (31 cases, and 1 with no value). Over amorphous materials of all sorts, they were 1% high and 2% for 50 bond lengths, and 1% high and 13% for 53 coordination numbers. No formation energy or thermal conductivity was compared.", "properties": {"density": {"bar": "met", "least_change_taken_as_resolved": "12%"}, "Young's modulus": {"bar": "missed, with an error in a change of 21% (23% among films), against a bar of 11% and 64% for predicting no change", "least_change_taken_as_resolved": "26%"}, "refractive index": {"bar": "missed, with an error in a change of 4.1% among films, against a bar of 3.5% and 19% for predicting no change", "least_change_taken_as_resolved": "7%"}, "dielectric constant κ": {"bar": "missed, with an error in a change of 37% (45% among films), against a bar of 15% and 90% for predicting no change", "least_change_taken_as_resolved": "57%"}, "Tauc gap": {"bar": "missed, with an error in a change of 23%, against a bar of 9% and 39% for predicting no change", "least_change_taken_as_resolved": "26%"}, "mean bond length": {"bar": "missed, with an error in a change of 2.7% among films, against a bar of 2% and 22% for predicting no change", "least_change_taken_as_resolved": "4%"}, "mean coordination number": {"bar": "missed, with an error in a change of 13% (15% among films), against a bar of 10% and 69% for predicting no change", "least_change_taken_as_resolved": "17%"}}}, "atoms_in_the_cell": {"Hf": 27, "La": 6, "O": 63}, "density_g_per_cm3": 9.053, "youngs_modulus_gpa": 143.332, "mean_coordination": 6.606, "mean_bond_length_angstrom": 2.185, "formation_energy_ev_per_atom": -3.76, "bulk_modulus_gpa": 102.521, "shear_modulus_gpa": 56.564, "failures": [], "structure_from_the_learned_potential": {"cubic_cell_side_angstrom": 10.697, "positions_angstrom": {"Hf": [[4.262, 2.778, 5.269], [3.831, 1.993, 2.105], [2.956, 5.294, 7.049], [9.892, 5.163, 1.546], [4.081, 7.375, 4.87], [2.958, 4.997, 3.048], [1.191, 2.203, 7.663], [0.059, 9.245, 1.813], [8.188, 8.541, 6.833], [1.145, 2.722, 0.353], [0.41, 6.816, 3.965], [6.742, 0.09, 8.669], [6.55, 0.452, 1.567], [5.057, 7.07, 1.609], [4.629, 10.401, 3.86], [4.919, 7.559, 8.618], [10.045, 0.064, 9.486], [3.769, 10.655, 6.955], [8.027, 8.426, 0.04], [10.548, 0.065, 5.534], [7.852, 8.563, 3.535], [10.147, 5.559, 7.625], [7.17, 1.202, 5.143], [9.583, 1.288, 2.342], [8.658, 2.732, 8.37], [7.522, 5.307, 10.117], [1.392, 8.574, 7.482]], "La": [[10.396, 3.681, 4.685], [1.768, 6.81, 10.653], [4.618, 3.207, 9.375], [6.804, 5.146, 6.315], [6.744, 3.9, 2.594], [3.264, 10.194, 10.499]], "O": [[0.703, 6.905, 8.471], [8.896, 1.807, 4.277], [7.323, 7.602, 5.186], [8.174, 1.197, 9.648], [10.598, 0.608, 0.707], [4.951, 5.991, 3.591], [9.971, 8.965, 10.644], [7.347, 1.456, 7.193], [3.282, 6.185, 1.498], [0.704, 1.904, 5.653], [0.88, 5.032, 3.126], [5.8, 1.556, 3.282], [6.691, 10.188, 3.683], [2.701, 3.607, 1.508], [9.843, 8.396, 3.696], [5.352, 2.108, 0.674], [4.339, 7.978, 10.586], [4.374, 3.566, 3.344], [10.51, 2.999, 2.032], [7.047, 7.786, 1.849], [8.436, 10.18, 5.528], [0.129, 7.095, 1.858], [2.466, 7.143, 6.403], [2.409, 2.553, 9.356], [1.194, 4.225, 7.431], [8.488, 9.957, 1.835], [8.885, 6.585, 0.227], [5.897, 5.339, 0.756], [3.689, 5.876, 8.89], [6.49, 9.952, 10.569], [8.272, 4.181, 0.848], [9.047, 3.852, 6.673], [3.447, 8.976, 8.211], [4.798, 0.693, 8.654], [10.568, 5.922, 5.631], [6.38, 3.204, 5.144], [8.444, 6.629, 7.442], [8.86, 5.158, 3.334], [6.228, 9.1, 7.58], [6.713, 7.193, 9.552], [6.867, 3.914, 8.695], [2.861, 4.45, 5.143], [1.175, 10.042, 8.962], [9.269, 4.568, 9.117], [10.096, 0.929, 7.493], [2.361, 7.023, 3.888], [3.046, 1.829, 6.833], [0.1, 0.005, 3.433], [10.284, 8.831, 6.597], [4.519, 10.626, 1.818], [8.467, 9.456, 8.745], [7.832, 1.901, 1.739], [2.351, 1.21, 1.011], [4.633, 8.44, 3.162], [0.699, 4.755, 0.211], [3.272, 1.245, 3.968], [1.85, 8.976, 1.149], [4.111, 9.28, 5.482], [1.763, 10.192, 6.267], [4.568, 3.976, 7.001], [5.182, 0.821, 5.723], [4.955, 6.633, 6.66], [10.58, 2.273, 9.379]]}}, "structure_relaxed_by_dft": {"cubic_cell_side_angstrom": 10.69, "positions_angstrom": {"Hf": [[4.254, 2.776, 5.285], [3.827, 1.989, 2.115], [2.937, 5.299, 7.034], [9.891, 5.163, 1.556], [4.105, 7.363, 4.855], [2.96, 4.994, 3.033], [1.198, 2.173, 7.662], [0.065, 9.227, 1.82], [8.17, 8.533, 6.837], [1.132, 2.712, 0.354], [0.445, 6.826, 3.992], [6.724, 0.101, 8.665], [6.557, 0.461, 1.57], [5.069, 7.071, 1.598], [4.624, 10.383, 3.852], [4.91, 7.557, 8.613], [10.031, 0.071, 9.472], [3.774, 10.637, 6.945], [8.016, 8.416, 0.032], [10.528, 0.069, 5.516], [7.859, 8.572, 3.565], [10.147, 5.548, 7.623], [7.157, 1.191, 5.118], [9.595, 1.277, 2.35], [8.657, 2.715, 8.351], [7.539, 5.3, 10.104], [1.388, 8.577, 7.459]], "La": [[10.386, 3.676, 4.691], [1.773, 6.817, 10.643], [4.586, 3.341, 9.463], [6.803, 5.12, 6.337], [6.741, 3.91, 2.589], [3.282, 10.226, 10.475]], "O": [[0.719, 6.904, 8.454], [8.933, 1.75, 4.308], [7.285, 7.588, 5.191], [8.161, 1.204, 9.649], [10.58, 0.638, 0.694], [4.965, 5.974, 3.562], [9.955, 8.978, 10.637], [7.351, 1.427, 7.173], [3.301, 6.173, 1.478], [0.707, 1.898, 5.655], [0.877, 5.045, 3.133], [5.794, 1.563, 3.287], [6.675, 10.186, 3.668], [2.71, 3.605, 1.485], [9.854, 8.385, 3.72], [5.349, 2.109, 0.683], [4.343, 7.987, 10.573], [4.358, 3.558, 3.355], [10.511, 3.003, 2.047], [7.056, 7.795, 1.855], [8.403, 10.124, 5.479], [0.125, 7.097, 1.874], [2.443, 7.149, 6.36], [2.416, 2.543, 9.359], [1.184, 4.201, 7.415], [8.508, 9.96, 1.867], [8.885, 6.584, 0.233], [5.89, 5.324, 0.721], [3.669, 5.856, 8.899], [6.498, 9.949, 10.57], [8.284, 4.168, 0.839], [9.026, 3.862, 6.663], [3.424, 8.947, 8.201], [4.781, 0.682, 8.651], [10.562, 5.925, 5.638], [6.376, 3.193, 5.148], [8.447, 6.629, 7.448], [8.822, 5.121, 3.334], [6.196, 9.089, 7.589], [6.715, 7.186, 9.538], [6.847, 3.914, 8.681], [2.861, 4.461, 5.14], [1.187, 10.106, 8.92], [9.264, 4.55, 9.105], [10.054, 0.945, 7.474], [2.396, 7.015, 3.854], [3.04, 1.807, 6.816], [0.138, 10.681, 3.423], [10.258, 8.843, 6.608], [4.528, 10.625, 1.817], [8.45, 9.465, 8.73], [7.838, 1.908, 1.784], [2.335, 1.204, 1.03], [4.652, 8.427, 3.149], [0.69, 4.749, 0.213], [3.278, 1.244, 3.975], [1.84, 8.974, 1.101], [4.106, 9.26, 5.472], [1.752, 10.179, 6.234], [4.537, 3.963, 7.019], [5.183, 0.807, 5.714], [4.919, 6.611, 6.672], [10.569, 2.269, 9.362]]}}, "run_times": ["melt and quench on the learned potential PET-MAD-S 1.6 (with VASP's single points, to correct its pressure), 6 runs (96 to 104 atoms): 5,334 to 9,306 s each on 4 vCPUs (AMD EPYC, Intel Xeon).", "r²SCAN+rVV10 relaxation in VASP, 6 runs (96 to 104 atoms): 430 to 1,486 s each on 16 vCPUs (AMD EPYC, Intel Xeon).", "r²SCAN response to a field in VASP, 4 runs (96 to 104 atoms): 1,646 to 3,503 s each on 16 vCPUs (AMD EPYC, Intel Xeon).", "r²SCAN+rVV10 force constants in VASP, 4 runs (96 to 104 atoms): 482 to 1,218 s each on 16 vCPUs (AMD EPYC, Intel Xeon).", "r²SCAN+rVV10 elastic constants in VASP, 6 runs (96 to 104 atoms): 1,103 to 2,516 s each on 16 vCPUs (AMD EPYC, Intel Xeon).", "HSE06 levels in VASP, 4 runs (96 to 104 atoms): 195 to 534 s each on 16 vCPUs (AMD EPYC, Intel Xeon).", "r²SCAN optical spectrum in VASP, 4 runs (96 to 104 atoms): 1,077 to 1,376 s each on 16 vCPUs (AMD EPYC)."]}